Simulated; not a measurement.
{"formula": "CaCu9Sn2", "space_group": "P4/mbm", "property": "Mössbauer parameters", "of": {"nucleus": "119Sn"}, "method": {"name": "r²SCAN", "program": "dft", "known_error": "In our tests its isomer shifts missed 27 measured ones by 0.12 mm/s on average, and its splittings were typically a quarter off, and too large for tin(II)."}, "notes": ["The parameters are for atoms at rest. Velocities are for the γ ray of 23.87 keV. The splitting has the sign of eQVzz, for the excited level's tabulated quadrupole moment Q of −132 mb (Stone, IAEA, INDC(NDS)-0833, 2021).", "The isomer shift is against CaSnO₃ or SnO₂, from the density at the nucleus by a straight line that is fitted to the measured shifts of 27 sites. How well it ranks similar crystals hasn't been tested.", "Spin–orbit coupling is left out, which can move the gradients at and beside Sn. In our tests it moved some heavy elements' by next to nothing, and Bi's in Bi₂Se₃ by over half."], "structure": {"cell": {"a": 8.365, "c": 5.008}, "sites": [["Ca", "2a", 0, 0, 0], ["Cu", "2c", 0, 0.5, 0.5], ["Cu", "8j", 0.0681, 0.2047, 0.5], ["Cu", "8k", 0.1721, 0.6721, 0.246], ["Sn", "4g", 0.3716, 0.8716, 0]], "relaxed_in": "r²SCAN", "starting_structure": "a calculated one from the Alexandria database"}, "values": {"sites": {"Sn": {"isomer_shift_mm_per_s": 1.61, "quadrupole_splitting_mm_per_s": 0.43, "Vzz_1e21_V_per_m2": -4.84, "asymmetry": 0.72, "Vzz_axis": "at right angles to c"}}}, "ground_state": {"method": "r²SCAN", "program": "dft", "energy_above_hull_meV_per_atom": 41, "magnetic_order": "none"}, "notes_on_the_results": {"notes": ["By Löwdin's projections, Sn's valence shell holds 1.49 s and 3.37 p electrons, of which the p orbital along the axis of Vzz holds 1.19 electrons, and the two across it 1.09 each on average. These counts move charge from anions to cations, so they compare only between sites with like neighbours, and to about 0.03 electron. In our tests an imbalance of under 0.2 electron followed the gradient poorly. In a few test crystals an s electron was worth about +3.6 mm/s of shift, and a p electron −0.4."]}, "run_times": {"this_property": ["r²SCAN single point with electric field gradients, 2 runs (24 atoms): 37 s (250 k-points) and 2.1 min (512 k-points) on 16 vCPUs (Intel Xeon).", "r²SCAN single point (24 atoms, 250 k-points): 31 s on 16 vCPUs (AMD EPYC).", "Together these used 51 vCPU-minutes."]}}